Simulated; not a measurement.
{"material": "amorphous Al₀.₈Hf₀.₂O₁.₆ on monolayer WSe₂", "family": "amorphous insulators on monolayer channels", "design": {"channel": "WSe2", "host": "Al", "guest": "Hf", "share": 0.2, "nitrogen": 0}, "what": "one periodic stack of amorphous Al₀.₈Hf₀.₂O₁.₆ and monolayer WSe₂, with two interfaces", "formula": "Al44Hf11W12H8O92Se24", "method": "A stack is periodic, with one perfect trigonal prismatic sheet of 12 formula units between the two faces of a film of the insulator. The film was melted and quenched alone by the learned potential PET-MAD, with every mass set to 25 u, and four hydrogens on each face, which extra anions balance (two H₂O in an oxide). Restraints kept it within 21 Å, the anions apart, and each hydrogen on an anion near its face. That potential, with D3's dispersion, laid the sheet on the film and set the stack's height. Then r²SCAN+rVV10 relaxed its atoms for up to about eight steps at Γ, and r²SCAN at one other k-point lined up the sheet and the film's middle by the potentials at their atoms. The insulator's edges are medians over 6 cells of the glass alone, which PET-MAD quenched and r²SCAN relaxed. They are from PBE0 with 1/ε∞ of exact exchange, in one snapshot of PET-MAD's zero-point and 300 K vibrations. The sheet is cut from the 2H crystal, as r²SCAN+rVV10 relaxes that. Its edges are the free sheet's in HSE06, each moved as spin–orbit coupling moves r²SCAN's. The code is our DFT code, but for the crystal, the spin–orbit shifts and the glass's ε∞, which are VASP's.", "check_against_measurements": {"summary": "This method failed its check, against 20 barriers for holes by photoemission on MoS₂ and WS₂ of one or more layers. A change of insulator was 1.31 eV off (root mean square), where 0.5 was allowed and predicting no change gives 1.28. The values were 1.0 eV off, and the worst, one each of TiO₂ and ZnO, 2.5 eV. Three changes of channel on silica were 0.95 eV off, against 0.57. Six conduction edges by internal photoemission were from 0.4 eV too low to 1.4 eV too high. These figures are from before hydrogen was tethered to the anions in the melt. The channel's gap, which the barrier for electrons subtracts, is unchecked, as are the density, the permittivity and the bonds.", "properties": {}}, "caveats": ["The barriers rest on the dipoles of the film's faces, which the potential and the assumed amount of hydrogen set, and the standard errors leave that out. The potential feels no long-range field, and nothing keeps a film unpolarised. So a stack's barriers are for the film's middle, between faces whose own can differ by 2 eV. An insulator that is grown on a sheet may meet it quite differently, and its screening of the sheet's gap isn't included.", "A stack has a gap if r²SCAN gives it over 0.3 eV at its one k-point. The others are averaged in, and the mean is unsound if they are the majority.", "By our own rule, a cell is partly crystallised if its cations' strongest Bragg peak is over half a perfect crystal's. Glassy ones have 0.15 to 0.4 of it, and some lie between.", "The hybrid's gaps of these glasses can miss those of real films by about 2 eV either way. Silica's is 9.9 eV against a measured 8.9 (Afanas'ev and Stesmans, 2000).", "The quick quench leaves defects in some films, such as molecules of water, or silicon with under four anions."], "this_stack": {"electron_barrier_ev": 1.416, "hole_barrier_ev": 3.899, "r2scan_gap_at_one_k_point_ev": 2.278}, "mean_of_all_stacks": {"electron_barrier_ev": 1.613, "hole_barrier_ev": 3.702, "percent_with_a_gap": 100.0}, "partly_crystallised": false, "strongest_bragg_peak_of_the_cations": 0.131, "closest_pair_across_without_hydrogen": {"atoms": "Se–O", "angstrom": 2.99}, "hydrogens_on_no_anion": 0, "oxygens_with_two_or_more_hydrogens": 0, "quench_ps": 14.7, "structure_from_learned_potential": {"lattice_angstrom": [[11.424, 0.0, 0.0], [-5.712, 9.894, 0.0], [0.0, 0.0, 25.092]], "sites_fractional": [["W", 0.1579, 0.6656, 0.0624], ["Se", 0.8234, 0.3335, 0.9984], ["Se", 0.8252, 0.3345, 0.127], ["W", 0.3237, 0.999, 0.0624], ["Se", 0.9918, 0.667, 0.9961], ["Se", 0.9918, 0.6666, 0.129], ["W", 0.1577, 0.165, 0.0632], ["Se", 0.8249, 0.8327, 0.9961], ["Se", 0.8236, 0.8318, 0.1292], ["W", 0.3242, 0.499, 0.0624], ["Se", 0.9917, 0.1648, 0.9971], ["Se", 0.9902, 0.1653, 0.1292], ["W", 0.4904, 0.8314, 0.0617], ["Se", 0.1577, 0.4986, 0.9959], ["Se", 0.1583, 0.4993, 0.1291], ["W", 0.4911, 0.3327, 0.0625], ["Se", 0.1573, 0.999, 0.9964], ["Se", 0.1578, 0.9986, 0.1294], ["W", 0.6576, 0.6656, 0.0623], ["Se", 0.3238, 0.3314, 0.9964], ["Se", 0.3247, 0.3328, 0.129], ["W", 0.824, 0.9981, 0.0627], ["Se", 0.4908, 0.6649, 0.9955], ["Se", 0.4909, 0.6659, 0.1285], ["W", 0.6553, 0.1637, 0.0626], ["Se", 0.3239, 0.8325, 0.9958], ["Se", 0.3248, 0.8325, 0.1284], ["W", 0.8244, 0.5029, 0.0626], ["Se", 0.4904, 0.1651, 0.996], ["Se", 0.4908, 0.1655, 0.1288], ["W", 0.991, 0.8327, 0.0629], ["Se", 0.6573, 0.4993, 0.9958], ["Se", 0.6573, 0.4996, 0.129], ["W", 0.9936, 0.3329, 0.0628], ["Se", 0.6581, 0.9992, 0.996], ["Se", 0.6561, 0.997, 0.1279], ["O", 0.5412, 0.1472, 0.3213], ["O", 0.0894, 0.6523, 0.7115], ["O", 0.159, 0.9919, 0.6664], ["O", 0.1825, 0.513, 0.7451], ["O", 0.0112, 0.5443, 0.3367], ["Al", 0.7748, 0.3807, 0.4743], ["O", 0.366, 0.5574, 0.6547], ["Al", 0.0349, 0.031, 0.6472], ["O", 0.4812, 0.909, 0.512], ["O", 0.5594, 0.8619, 0.8281], ["Hf", 0.7096, 0.1289, 0.3042], ["Al", 0.8844, 0.7065, 0.6037], ["Al", 0.7304, 0.291, 0.7447], ["O", 0.4897, 0.0584, 0.7982], ["O", 0.9573, 0.9905, 0.4945], ["O", 0.7722, 0.6663, 0.5501], ["Al", 0.2971, 0.6346, 0.3495], ["O", 0.3124, 0.2573, 0.6139], ["Al", 0.5491, 0.8687, 0.5691], ["O", 0.0952, 0.4893, 0.635], ["O", 0.1954, 0.0983, 0.5388], ["O", 0.7258, 0.1573, 0.2287], ["O", 0.9603, 0.4914, 0.8195], ["O", 0.6201, 0.0571, 0.5945], ["O", 0.9628, 0.779, 0.4884], ["O", 0.8139, 0.0111, 0.7754], ["O", 0.1697, 0.0296, 0.4398], ["O", 0.8506, 0.6568, 0.7574], ["O", 0.5841, 0.5339, 0.4035], ["Al", 0.7457, 0.8623, 0.6303], ["O", 0.1757, 0.4764, 0.3833], ["Al", 0.9657, 0.6023, 0.7704], ["Al", 0.9703, 0.6348, 0.4749], ["O", 0.0455, 0.1673, 0.6052], ["O", 0.1398, 0.5436, 0.5412], ["O", 0.1166, 0.27, 0.4865], ["Al", 0.1322, 0.9063, 0.8313], ["O", 0.3785, 0.0588, 0.6094], ["O", 0.9374, 0.3946, 0.4416], ["Al", 0.9891, 0.1118, 0.3163], ["Al", 0.4485, 0.053, 0.7311], ["O", 0.4416, 0.7269, 0.742], ["Hf", 0.1263, 0.4515, 0.4616], ["O", 0.1288, 0.7577, 0.803], ["Hf", 0.6632, 0.857, 0.3595], ["O", 0.0877, 0.7818, 0.2626], ["O", 0.99, 0.9193, 0.8381], ["O", 0.1346, 0.6725, 0.4599], ["O", 0.0527, 0.0033, 0.2961], ["O", 0.7072, 0.7321, 0.3175], ["O", 0.3362, 0.5253, 0.8274], ["Al", 0.4463, 0.2331, 0.6387], ["Hf", 0.6993, 0.5604, 0.7081], ["O", 0.5599, 0.8516, 0.6455], ["Al", 0.1004, 0.9678, 0.3626], ["O", 0.966, 0.2736, 0.6986], ["O", 0.8652, 0.2979, 0.3362], ["Al", 0.0624, 0.1181, 0.4499], ["Al", 0.2218, 0.4021, 0.7824], ["Al", 0.3356, 0.0682, 0.543], ["Hf", 0.594, 0.0685, 0.4589], ["O", 0.7234, 0.4474, 0.3397], ["O", 0.272, 0.01, 0.3535], ["O", 0.0473, 0.2801, 0.7985], ["O", 0.7662, 0.5534, 0.6341], ["Al", 0.2151, 0.1156, 0.7264], ["Al", 0.4718, 0.5947, 0.43], ["Al", 0.3462, 0.0878, 0.4206], ["Hf", 0.5128, 0.6758, 0.8069], ["Al", 0.5012, 0.6987, 0.6824], ["O", 0.4223, 0.6857, 0.5615], ["O", 0.8451, 0.5438, 0.4267], ["O", 0.6829, 0.985, 0.4225], ["Al", 0.5183, 0.3939, 0.4496], ["O", 0.4328, 0.9917, 0.4116], ["Al", 0.6483, 0.0275, 0.6593], ["Al", 0.5869, 0.29, 0.3607], ["O", 0.771, 0.2132, 0.7994], ["O", 0.4312, 0.1319, 0.4868], ["O", 0.6009, 0.3053, 0.5974], ["Al", 0.8463, 0.9249, 0.8313], ["Al", 0.439, 0.5563, 0.5273], ["O", 0.8098, 0.0404, 0.6542], ["O", 0.4455, 0.2761, 0.8222], ["Hf", 0.7699, 0.6471, 0.3674], ["Al", 0.6626, 0.4829, 0.5664], ["O", 0.032, 0.6975, 0.6055], ["O", 0.639, 0.4144, 0.498], ["O", 0.2848, 0.7499, 0.602], ["Al", 0.4619, 0.3524, 0.7494], ["O", 0.5779, 0.6836, 0.4854], ["O", 0.9358, 0.2776, 0.894], ["O", 0.3991, 0.4359, 0.4723], ["O", 0.3276, 0.6106, 0.4677], ["O", 0.9067, 0.8686, 0.6248], ["Al", 0.9936, 0.5085, 0.5832], ["O", 0.5223, 0.5057, 0.5754], ["Al", 0.8601, 0.4285, 0.3761], ["O", 0.4463, 0.2634, 0.3999], ["Al", 0.0935, 0.7215, 0.326], ["Hf", 0.2518, 0.7216, 0.7552], ["O", 0.27, 0.7741, 0.3408], ["O", 0.2753, 0.4292, 0.5691], ["Al", 0.26, 0.5712, 0.6015], ["O", 0.0637, 0.2741, 0.2944], ["Al", 0.404, 0.9578, 0.3424], ["O", 0.8098, 0.0232, 0.3172], ["O", 0.6223, 0.1274, 0.7053], ["Al", 0.9332, 0.2169, 0.6323], ["O", 0.7921, 0.0204, 0.8732], ["O", 0.0376, 0.0904, 0.3817], ["O", 0.2659, 0.9876, 0.8772], ["O", 0.5478, 0.9323, 0.3221], ["Hf", 0.7805, 0.8035, 0.4962], ["Al", 0.0568, 0.409, 0.3232], ["O", 0.3342, 0.89, 0.7044], ["O", 0.3994, 0.1708, 0.7082], ["Al", 0.0389, 0.4616, 0.7015], ["O", 0.7192, 0.2232, 0.5092], ["Al", 0.6955, 0.228, 0.5767], ["O", 0.2365, 0.0335, 0.7812], ["O", 0.2152, 0.8903, 0.5348], ["O", 0.8668, 0.3111, 0.6004], ["O", 0.9985, 0.7842, 0.3621], ["O", 0.8888, 0.5063, 0.5287], ["Hf", 0.2858, 0.7432, 0.5134], ["Al", 0.3988, 0.4341, 0.6258], ["Al", 0.3736, 0.0955, 0.8301], ["Al", 0.1891, 0.2466, 0.559], ["O", 0.773, 0.7991, 0.4148], ["O", 0.0469, 0.0906, 0.7143], ["O", 0.5447, 0.5407, 0.7614], ["O", 0.8769, 0.435, 0.7214], ["O", 0.4614, 0.6843, 0.3733], ["Hf", 0.2186, 0.863, 0.6327], ["Al", 0.9363, 0.3339, 0.8299], ["Al", 0.0936, 0.9408, 0.5017], ["O", 0.6838, 0.2719, 0.4144], ["O", 0.2816, 0.2985, 0.7499], ["Al", 0.6856, 0.0306, 0.8175], ["O", 0.7187, 0.7483, 0.8286], ["O", 0.4993, 0.4055, 0.675], ["O", 0.2226, 0.5444, 0.2875], ["O", 0.6659, 0.7185, 0.6761], ["O", 0.7065, 0.8719, 0.5622], ["Al", 0.9567, 0.1557, 0.7476], ["O", 0.6328, 0.3702, 0.7477], ["H", 0.0474, 0.9426, 0.268], ["H", 0.1279, 0.7625, 0.2327], ["H", 0.2553, 0.491, 0.2702], ["H", 0.7742, 0.2396, 0.2086], ["H", 0.8576, 0.1105, 0.8883], ["H", 0.5351, 0.3281, 0.8369], ["H", 0.7628, 0.7012, 0.813], ["H", 0.9054, 0.3131, 0.9222]]}, "structure_after_r2scan": {"lattice_angstrom": [[11.424, 0.0, 0.0], [-5.712, 9.894, 0.0], [0.0, 0.0, 25.092]], "sites_fractional": [["W", 0.1117, 0.6555, 0.0603], ["Se", 0.7779, 0.3227, 0.9949], ["Se", 0.7788, 0.3245, 0.125], ["W", 0.2783, 0.9891, 0.0602], ["Se", 0.9463, 0.6573, 0.9933], ["Se", 0.9454, 0.6561, 0.127], ["W", 0.1124, 0.1547, 0.0613], ["Se", 0.779, 0.8231, 0.9939], ["Se", 0.7783, 0.8218, 0.1272], ["W", 0.2788, 0.4891, 0.0604], ["Se", 0.9461, 0.1534, 0.9954], ["Se", 0.9452, 0.1551, 0.1277], ["W", 0.445, 0.8219, 0.0598], ["Se", 0.113, 0.4896, 0.9939], ["Se", 0.1126, 0.4893, 0.1272], ["W", 0.446, 0.3224, 0.0602], ["Se", 0.1122, 0.9894, 0.9938], ["Se", 0.1124, 0.9882, 0.1276], ["W", 0.6117, 0.6555, 0.0601], ["Se", 0.278, 0.3214, 0.994], ["Se", 0.2798, 0.3229, 0.1272], ["W", 0.7776, 0.9884, 0.0609], ["Se", 0.4451, 0.6552, 0.9933], ["Se", 0.4454, 0.656, 0.1267], ["W", 0.6101, 0.1536, 0.0603], ["Se", 0.278, 0.8224, 0.9934], ["Se", 0.2787, 0.8222, 0.1267], ["W", 0.7789, 0.492, 0.0599], ["Se", 0.4447, 0.1551, 0.9935], ["Se", 0.4452, 0.1554, 0.127], ["W", 0.946, 0.8229, 0.0605], ["Se", 0.6114, 0.4894, 0.9932], ["Se", 0.6121, 0.4896, 0.1269], ["W", 0.9472, 0.3223, 0.0605], ["Se", 0.612, 0.9886, 0.9934], ["Se", 0.6096, 0.987, 0.1268], ["O", 0.5511, 0.1469, 0.3213], ["O", 0.1232, 0.677, 0.7095], ["O", 0.1696, 0.9861, 0.6706], ["O", 0.1942, 0.5168, 0.745], ["O", 0.0194, 0.5437, 0.338], ["Al", 0.7844, 0.3811, 0.4749], ["O", 0.3756, 0.5597, 0.6547], ["Al", 0.0545, 0.0338, 0.6464], ["O", 0.493, 0.9119, 0.5125], ["O", 0.5707, 0.8679, 0.8245], ["Hf", 0.7179, 0.1275, 0.3034], ["Al", 0.8952, 0.7086, 0.603], ["Al", 0.7503, 0.3022, 0.7432], ["O", 0.5135, 0.0722, 0.8023], ["O", 0.9635, 0.9914, 0.4932], ["O", 0.78, 0.6675, 0.5508], ["Al", 0.3065, 0.6341, 0.3502], ["O", 0.3186, 0.2551, 0.6161], ["Al", 0.5555, 0.8701, 0.5706], ["O", 0.1082, 0.4963, 0.6353], ["O", 0.1973, 0.0884, 0.5426], ["O", 0.7369, 0.1525, 0.2278], ["O", 0.9856, 0.5032, 0.8169], ["O", 0.6286, 0.0591, 0.5958], ["O", 0.9692, 0.7784, 0.4883], ["O", 0.827, 0.0187, 0.7752], ["O", 0.178, 0.0361, 0.4392], ["O", 0.867, 0.6656, 0.7557], ["O", 0.593, 0.5323, 0.4049], ["Al", 0.7595, 0.8671, 0.6305], ["O", 0.1844, 0.4753, 0.3833], ["Al", 0.9842, 0.6147, 0.7696], ["Al", 0.98, 0.6359, 0.4746], ["O", 0.0538, 0.1671, 0.6056], ["O", 0.1517, 0.5484, 0.5421], ["O", 0.1258, 0.2701, 0.488], ["Al", 0.147, 0.9155, 0.8324], ["O", 0.3804, 0.0499, 0.6115], ["O", 0.9439, 0.3903, 0.4413], ["Al", 0.9967, 0.1116, 0.3156], ["Al", 0.4665, 0.0617, 0.7353], ["O", 0.4534, 0.723, 0.743], ["Hf", 0.1345, 0.4555, 0.4613], ["O", 0.1429, 0.766, 0.8038], ["Hf", 0.6724, 0.856, 0.3595], ["O", 0.0982, 0.7801, 0.2642], ["O", 0.007, 0.9342, 0.8371], ["O", 0.1398, 0.6605, 0.4586], ["O", 0.0619, 0.004, 0.296], ["O", 0.7154, 0.7304, 0.318], ["O", 0.3462, 0.5353, 0.8275], ["Al", 0.4509, 0.2247, 0.6381], ["Hf", 0.7119, 0.5654, 0.7076], ["O", 0.566, 0.8529, 0.6468], ["Al", 0.1097, 0.9699, 0.3627], ["O", 0.978, 0.2771, 0.6984], ["O", 0.8719, 0.2967, 0.3359], ["Al", 0.0687, 0.1205, 0.4493], ["Al", 0.2356, 0.4071, 0.7828], ["Al", 0.3391, 0.0563, 0.5443], ["Hf", 0.6053, 0.0696, 0.4592], ["O", 0.7317, 0.4471, 0.34], ["O", 0.2811, 0.01, 0.3547], ["O", 0.0611, 0.2852, 0.7986], ["O", 0.776, 0.555, 0.6339], ["Al", 0.2296, 0.1195, 0.728], ["Al", 0.4807, 0.5933, 0.4306], ["Al", 0.3551, 0.0893, 0.4223], ["Hf", 0.5284, 0.6799, 0.8086], ["Al", 0.512, 0.7, 0.6824], ["O", 0.4291, 0.6867, 0.5618], ["O", 0.8537, 0.5427, 0.4272], ["O", 0.6934, 0.9848, 0.4235], ["Al", 0.5262, 0.3908, 0.451], ["O", 0.443, 0.9941, 0.413], ["Al", 0.655, 0.0282, 0.6605], ["Al", 0.5958, 0.2893, 0.3609], ["O", 0.7891, 0.225, 0.798], ["O", 0.4375, 0.1358, 0.489], ["O", 0.6083, 0.305, 0.5988], ["Al", 0.86, 0.9357, 0.8317], ["Al", 0.4458, 0.5559, 0.5277], ["O", 0.8171, 0.0417, 0.6553], ["O", 0.463, 0.2844, 0.8227], ["Hf", 0.7776, 0.6453, 0.368], ["Al", 0.6699, 0.4837, 0.567], ["O", 0.041, 0.6964, 0.6076], ["O", 0.6496, 0.4158, 0.4991], ["O", 0.2968, 0.7625, 0.601], ["Al", 0.4766, 0.3575, 0.7492], ["O", 0.5859, 0.6829, 0.4861], ["O", 0.9412, 0.2878, 0.894], ["O", 0.4082, 0.4344, 0.4735], ["O", 0.338, 0.6102, 0.4676], ["O", 0.92, 0.872, 0.6249], ["Al", 0.0042, 0.5115, 0.5835], ["O", 0.5294, 0.5054, 0.5761], ["Al", 0.8677, 0.4266, 0.3765], ["O", 0.4559, 0.2632, 0.4002], ["Al", 0.103, 0.7212, 0.3278], ["Hf", 0.2718, 0.7229, 0.7617], ["O", 0.2793, 0.7738, 0.3431], ["O", 0.2831, 0.428, 0.5702], ["Al", 0.2707, 0.5743, 0.6008], ["O", 0.0716, 0.2743, 0.2943], ["Al", 0.4131, 0.9584, 0.3436], ["O", 0.817, 0.0216, 0.3166], ["O", 0.6377, 0.1343, 0.7067], ["Al", 0.9404, 0.2147, 0.6324], ["O", 0.7989, 0.028, 0.8725], ["O", 0.0423, 0.09, 0.3812], ["O", 0.2795, 0.9933, 0.879], ["O", 0.5558, 0.9314, 0.3235], ["Hf", 0.7877, 0.8047, 0.4967], ["Al", 0.0649, 0.4092, 0.3231], ["O", 0.3591, 0.8939, 0.7127], ["O", 0.4138, 0.1748, 0.7094], ["Al", 0.0535, 0.4628, 0.701], ["O", 0.7283, 0.2241, 0.5102], ["Al", 0.7038, 0.2291, 0.5775], ["O", 0.2569, 0.0411, 0.783], ["O", 0.2264, 0.8881, 0.5216], ["O", 0.8763, 0.3124, 0.6016], ["O", 0.0084, 0.7854, 0.3635], ["O", 0.9007, 0.5083, 0.5287], ["Hf", 0.2952, 0.7475, 0.5125], ["Al", 0.406, 0.4331, 0.6266], ["Al", 0.3916, 0.1042, 0.8337], ["Al", 0.1961, 0.2444, 0.5585], ["O", 0.7794, 0.7963, 0.4153], ["O", 0.0638, 0.0975, 0.7135], ["O", 0.5597, 0.5461, 0.7631], ["O", 0.8981, 0.4499, 0.7203], ["O", 0.4708, 0.6822, 0.3735], ["Hf", 0.2197, 0.8422, 0.6481], ["Al", 0.9523, 0.3428, 0.8294], ["Al", 0.1015, 0.9409, 0.4996], ["O", 0.692, 0.2721, 0.415], ["O", 0.2959, 0.3031, 0.7518], ["Al", 0.6947, 0.04, 0.8162], ["O", 0.7359, 0.7578, 0.8296], ["O", 0.5096, 0.4104, 0.6762], ["O", 0.23, 0.5467, 0.288], ["O", 0.678, 0.7233, 0.6764], ["O", 0.7138, 0.8727, 0.5634], ["Al", 0.9712, 0.1602, 0.7473], ["O", 0.6499, 0.3777, 0.7469], ["H", 0.0562, 0.9438, 0.2677], ["H", 0.1422, 0.7643, 0.2348], ["H", 0.2644, 0.5, 0.267], ["H", 0.7572, 0.231, 0.2068], ["H", 0.8616, 0.1161, 0.8894], ["H", 0.5523, 0.3392, 0.8375], ["H", 0.7813, 0.712, 0.8141], ["H", 0.9091, 0.3242, 0.9211]]}, "definitions": "The barrier for holes is the channel's valence edge less the insulator's, and that for electrons is the insulator's conduction edge less the channel's. By our own rule, the glass's valence edge passes over one filled level for every 20 anions, which in oxides usually puts it 0.2 to 0.7 eV under the highest, and with nitrogen can put it further. Its conduction edge passes over up to as many empty levels that are spread over fewer than ten atoms.", "run_times": ["r²SCAN and HSE06 on the channel in our DFT code, 2 runs (3 to 12 atoms): 24 to 45 s each on 16 vCPUs (AMD EPYC, Intel Xeon).", "melt, quench and vibrations of the glass with PET-MAD, 6 runs (117 atoms): 940 to 1,363 s each on 4 vCPUs (Intel Xeon).", "r²SCAN relaxation of the glass in our DFT code, 6 runs (117 atoms): 84 to 136 s each on 16 vCPUs (AMD EPYC).", "levels of the glass in our DFT code, once with HSE06 and twice with dielectric-dependent PBE0, 6 runs (117 atoms): 218 to 411 s each on 16 vCPUs (AMD EPYC).", "melt and quench of the film with PET-MAD, 16 runs (155 atoms): 2,540 to 5,944 s each on 4 vCPUs (AMD EPYC).", "relaxation of the sheet on the film with PET-MAD and D3, 16 runs (191 atoms): 163 to 2,633 s each on 4 vCPUs (AMD EPYC, Intel Xeon).", "r²SCAN+rVV10 relaxation of the stack in our DFT code, 16 runs (191 atoms): 76 to 162 s each on 16 vCPUs (AMD EPYC, Intel Xeon)."]}